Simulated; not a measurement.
{"formula": "BaSi4O9", "space_group": "P-6c2", "property": "point defect", "of": {"defect": "As on Si's site", "site": ["Si", "6k", 0.4544, 0.0328, 0.25]}, "method": {"name": "HSE06 supercell at one k-point, with the atoms relaxed from where r²SCAN left them after a search in PBEsol, and corrected for its size, with r²SCAN's changes of energy in a larger supercell of 224 atoms", "program": "VASP 6.6.1, with our DFT code for the band gap and the permittivities, and pydefect 0.10.1 for the correction", "known_error": "Twenty donors' levels were 0.13 eV from measured ones on average, but the eight deeper than 0.1 eV were 0.3 off and the worst 1.2; those tests had no larger supercell and no relaxation in the hybrid."}, "notes": ["Only the nearest neighbours are listed, so longer bonds may be left out. An element's sites are numbered in the order in which the structure lists them.", "The remaining notes are on the crystal's structure and ground state.", "The gap in r²SCAN is typically 20 to 30% too narrow, by our tests."], "caution": "Some of these results are doubtful; see the notes after them.", "values": {"host_band_gap_eV": 6.19, "stable_charges": [1, -1], "transition_levels": [{"charges": "+1/-1", "above_valence_band_eV": 3.38, "below_conduction_band_eV": 2.81}]}, "structure": {"cell": {"a": 6.511, "c": 9.376}, "sites": [["Ba", "2a", 0, 0, 0], ["Si", "2c", "1/3", "2/3", 0], ["Si", "6k", 0.4544, 0.0328, 0.25], ["O", "6k", 0.4024, 0.2567, 0.25], ["O", "12l", 0.1102, 0.4395, 0.107]], "relaxed_in": "r²SCAN", "starting_structure": "a calculated one from the Materials Project"}, "ground_state": {"method": "r²SCAN", "program": "our DFT code", "energy_above_hull_meV_per_atom": 9, "magnetic_order": "none"}, "notes_on_the_results": {"notes": ["Charges from +1 to −1 were calculated, in a supercell of 84 atoms whose images lie 11.3 Å apart. There, at one mean-value k-point, away from Γ, VASP relaxed 21 defect structures with PBEsol, and then, with r²SCAN, the best at each charge that the defect held. A relaxation stops, often at its first step in the second functional, once it is predicted to gain under 4 meV more in the first or 8 meV in the second, and that gain is counted. One that runs out of steps may have up to 50 meV left. The size correction (after Kumagai and Oba) uses a static permittivity of 7.6 to 8.3 by axis. Each of two sites of Si had its own search through the charges. The numbers here are for the site Si2, on which the defect costs least in r²SCAN, to within 0.05 eV, at a charge of −1.", "VASP then relaxed the perfect cell and three of the defect's structures in HSE06, on the same lattice. The perfect cell's atoms moved by up to 0.01 Å, which gained 0.01 eV, and the defect's structures were given the same moves beforehand. The valence-band top is the perfect cell's highest level, moved by r²SCAN's step from its k-point to the true top, and the gap of 6.2 eV is HSE06's by our DFT code.", "With r²SCAN, VASP also relaxed the states that are stable or nearly so in a larger supercell, of 224 atoms whose images lie 14.7 Å apart, and corrected them likewise. That changed their energies by 0.00 eV at +1, −0.01 eV at 0 and −0.03 eV at −1. HSE06 wasn't run in that cell, and its energies at those charges are given the same changes.", "As the Fermi level rises through the gap, the defect's charge goes from +1 to −1. (+1/−1) lies 3.38 eV above the valence-band top and 2.81 eV below the conduction-band bottom. It takes more than one electron at once (negative U), and there the charge 0 lies 0.43 eV higher.", "Counting from the valence-band top, the study from r²SCAN's energies, in the same gap, has (+1/−1) at 3.36 eV.", "At a charge of +1, it has 4 O at 1.66 to 1.71 Å, where Si had 4 O at 1.60 to 1.65 Å. At a charge of −1, it has 3 O at 1.75 to 1.88 Å, where Si had 4 O at 1.60 to 1.65 Å (of which 1 O is now 2.55 Å away), and one O atom has moved 1.1 Å away from the defect's site.", "The defect's own relaxation in HSE06 gained 0.00 eV at +1, 0.01 eV at 0 and 0.03 eV at −1.", "The following capture's numbers are only for information, and aren't settled, since one of its two states isn't counted as stable. At a charge of 0 the defect can capture an electron from the conduction-band bottom, which frees 3.25 eV. The atoms then move, by 3.3 amu^½ Å in mass-weighted distance, and give 2.01 eV to phonons, so the emission peaks at 1.23 eV. Of that relaxation, 0.42 eV is the correction for the cell's size, mostly for the ions' polarisation beyond it. The motion and its forces are only those within the cell. By the forces that set off that motion, the phonons' mean energy is 73 meV, and so the Huang–Rhys factor is 27. That makes the band 0.90 eV wide at half its height in the cold, and 0.96 eV at 300 K. The two states' parabolas cross 0.19 eV up, which is the classical barrier to capture without light. Any error in HSE06's gap passes into these energies. This capture is at the level (0/−1), 2.94 eV above the valence-band top and 3.25 eV below the conduction-band bottom. That isn't among the levels above, since the state at a charge of 0 misses being stable by 0.43 eV where it comes nearest. In that state, with one unpaired electron and 77% of the atoms' spin on two O and one As, it has 4 O at 1.71 to 2.03 Å, where Si had 4 O at 1.60 to 1.65 Å.", "The levels on the other site are only for information, and are from r²SCAN's energies in the first supercell, counted from HSE06's valence-band top. On Si1 it costs 0.60 eV less in mid-gap, and has (+1/−1) at 4.23 eV.", "HSE06 often makes so wide a gap too narrow, by a few tenths of an eV or, in the widest, by over 2 eV, so levels may lie further from one edge or both than is given, and one just inside the true gap may be missed."]}, "run_times": {"this_property": ["Our DFT code, r²SCAN single point (28 atoms, 48 k-points): 16 s on 4 vCPUs (Intel Xeon 6975P-C).", "Our DFT code, HSE06 single point with band energies (28 atoms, 18 k-points, bands at 2 k-points): 70 s on 16 vCPUs (AMD EPYC).", "Our DFT code, r²SCAN single point with band energies (28 atoms, 75 k-points, bands at 4 k-points): 17 s on 4 vCPUs (AMD EPYC).", "Our DFT code, r²SCAN DFPT Γ-point phonons, permittivity and Born charges with their ground state (28 atoms, 48 k-points, further k-points of its own for the field's response): 5 s on one H100 GPU.", "pydefect, finite-size charge corrections, 25 runs: 2 to 3 s each on 4 vCPUs, summing to 53 s.", "Its runs, timed or not, include those on the perfect crystal, and the semilocal search for the defect's structures."]}}